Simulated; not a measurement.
{"step": "CHN(CH)CH2CHN* → CHN(CH)CHCHN* + H*", "face": "CoSi₂(110)", "about": "Part of a network of reactions for the thermal atomic layer deposition of CoSi2 on itself. The slab was cut from the crystal at rev-vdW-DF2's lattice (a = 5.349 Å), and is 7.6 Å thick, with its lowest 60% of atoms held and Co and Si outermost. In rev-vdW-DF2 its surface energy is 16% above that of the lowest face that was tried, (111), at chemical potentials midway between those of the film's equilibria with its two neighbouring solids. In rev-vdW-DF2's tests of this slab with Cl, CO and an adatom, a finer k-mesh than the energies' moved an energy of adsorption by up to 0.03 eV (1.8%), a wider cell (where the site was the same) by 0.02 eV (1.3%), and more held layers by 0.03 eV (1.8%), where the percentages are of those energies' mean size.", "method": "Plane-wave PAW DFT in our DFT code. rev-vdW-DF2 made the structures and vibrations, from starts that learned potentials proposed, and r²SCAN+rVV10, optB88-vdW and RPBE are single points on those structures. optB88-vdW is close kin to rev-vdW-DF2, so their agreement shows little, and RPBE has no dispersion, so it binds large fragments too weakly. A star marks what is adsorbed. Each fragment is alone in its cell on a clean face, where a film that grows is crowded and rough. Energies are electronic, with no zero-point energy unless they say so. The slab is Co30Si60, with its lowest 54 atoms held, in a cell of 1.21 nm² by 25 Å, with a dipole correction. Its k-mesh is 2×2 shifted for structures and 3×3 shifted for energies, which are extrapolated from a Gaussian smearing of 0.2 eV. Each energy had a search for lower electronic states. rev-vdW-DF2's also tested for a magnet, and the other methods have spin only where it found one. Wavenumbers are with the slab held still, so by the reduced mass the stretch of a bond to one of its atoms is too low, by up to about half where that atom is much the lighter. Reactants and products are each at their lowest found, and apart, from runs that aren't among those timed here. Atoms count as bonded within 1.22 times the sum of their covalent radii plus 0.1 Å, and hollows of different stacking aren't told apart.", "search": "The learned potential PET-MAD began 18 scans and 40 guesses with the bonds half made, and refined the lowest, which it also tried at 24 other places. Another learned potential climbed from 32 copies of the lowest tops. DFT tried 4 of the lowest paths, and a lower one may exist. Moves between sites and conformers are taken to be faster than the step. One calculator jumped between all these structures, which is the likely cause of any warning on its trajectory's energy.", "known_errors": ["Against 15 barriers of small molecules on Ru, Rh, Ir and NiAl, derived from measurements (three are those of functionals that match molecular beams, one of them RPBE), the mean absolute error was 0.41 eV (46% of the mean size) in rev-vdW-DF2, 0.50 (55%) in r²SCAN+rVV10, 0.35 (39%) in optB88-vdW and 0.16 (18%) in RPBE. On average rev-vdW-DF2 put the 7 from the gas 0.56 eV (77%) too low, the 5 splittings on the surface 0.29 eV (31%) too low and the 3 recombinations 0.28 eV (22%) too high. In rev-vdW-DF2, 29 differences between them of over 0.2 eV (0.87 on average) were 58% off, and 86% had the right sign. So rev-vdW-DF2 missed our pass mark (0.2 eV and 25%, with differences under 50% off and 85% right in sign). RPBE met it. Trends between faces are barely tested. No measured case had a halogen, a precursor or a large ligand, or was on Mo or a silicide.", "A random 162 steps were searched again on PET-MAD alone, about three times as hard and from another seed. In rev-vdW-DF2 its top was over 0.1 eV lower (about 14% of a typical barrier) in 24, and that much higher in 11. Only 10 of the lower ones were converged saddles that lead to the products, and those were at most 0.5 eV lower.", "As a test of the program alone, VASP made r²SCAN+rVV10 single points on the same structures for 1099 steps of smaller fragments without spin. Its barriers differed from our DFT code's by a mean 0.004 eV (0.6% of their mean size), and by at most 0.03."], "outcome": "The top is a saddle that was converged on DFT's forces, with a negative curvature along its mode. DFT relaxations from its two sides gave the structures before and after it. Those could stop at 0.05 eV/Å, so either may be a shelf and no true minimum.", "top_above_the_reactants_eV": {"rev-vdW-DF2": 0.89, "r²SCAN+rVV10": 0.98, "optB88-vdW": 0.9, "RPBE": 0.82, "range": "0.16 eV, 18% of their mean size (0.09 eV without RPBE)"}, "reaction_energy_eV": {"rev-vdW-DF2": 0.04, "r²SCAN+rVV10": -0.12, "optB88-vdW": 0.06, "RPBE": 0.02, "range": "0.18 eV, of values near zero (0.18 eV without RPBE)", "signs": "differ"}, "rates": {"about": "By transition-state theory, at kT/h over the highest in free energy of the top and the two sides, with no tunnelling, diffusion or count of equivalent paths. Where two fragments meet, a constant is per site, and is to be multiplied by both coverages. The adsorbate's atoms vibrate harmonically on a rigid slab, with imaginary modes and those under 50 cm⁻¹ raised to that, which understates the entropy of what is loosely bound.", "°C": [200, 300, 400], "forward": {"rev-vdW-DF2_zero_point_change_to_the_top_eV": -0.17, "rev-vdW-DF2_prefactor_over_the_top_at_300_°C_per_s": "1.0e+13", "log10_rate_constant_per_s": {"rev-vdW-DF2": [5.4, 6.8, 7.8], "r²SCAN+rVV10": [4.4, 5.9, 7.1], "optB88-vdW": [5.2, 6.6, 7.6], "RPBE": [6.1, 7.4, 8.3], "range": [1.7, 1.5, 1.2], "range_without_RPBE": [1.0, 0.9, 0.7]}}, "backward": {"rev-vdW-DF2_zero_point_change_to_the_top_eV": -0.04, "rev-vdW-DF2_prefactor_over_the_top_at_300_°C_per_s": "4.0e+12", "log10_rate_constant_per_s": {"rev-vdW-DF2": [4.0, 5.5, 6.6], "r²SCAN+rVV10": [1.3, 3.3, 4.7], "optB88-vdW": [4.0, 5.5, 6.6], "RPBE": [4.5, 6.0, 7.0], "range": [3.2, 2.7, 2.3], "range_without_RPBE": [2.7, 2.2, 1.9]}}}, "in_rev-vdW-DF2": {"apart": {"CHN(CH)CH2CHN*": "C to 1 Co and 1 Si; N to 1 Si; C to 2 Si; N to 1 Co and 1 Si", "CHN(CH)CHCHN*": "C to 1 Co and 1 Si (×2); N to 2 Si", "H*": "H to 1 Co and 1 Si"}, "along_the_path": {"before": {"eV_against_the_top_on_the_structures_mesh": -0.55, "parting_C6–H7_Å": 1.1, "bonded": "C to 2 Si; C to 1 Co; N to 2 Si"}, "top": {"eV_against_the_top_on_the_structures_mesh": 0.0, "parting_C6–H7_Å": 1.38, "bonded": "C to 2 Si; C to 1 Co; N to 2 Si"}, "after": {"eV_against_the_top_on_the_structures_mesh": -0.69, "parting_C6–H7_Å": 2.52, "bonded": "C to 2 Si; C to 1 Co; H to 1 Co and 1 Si; N to 2 Si"}}, "at_the_top": {"bonds_to_the_slab_Å": {"C1–Si(s)": [1.92, 1.96], "C4–Co(s)": [1.85], "N11–Si(s)": [1.82, 1.83]}, "own_bonds_Å": {"C1–N3": 1.45, "N3–C4": 1.36, "N3–C6": 1.45, "C6–H7": 1.38, "C6–C9": 1.42, "C9–N11": 1.37}, "bader_charge_e": -2.64, "bader_charges_e": {"C1": -0.86, "N3": -1.08, "C4": 0.17, "C6": 0.28, "C9": 0.43, "N11": -1.76}, "work_function_eV": {"clean": 5.09, "with_it": 4.42}, "d_band_centre_of_the_bonded_atoms_when_clean_eV": -1.17, "largest_move_of_a_slab_atom_Å": 0.34, "wavenumbers_cm-1": "768i 160 216 261 331 350 382 422 444 486 556 610 647 685 754 833 855 922 949 995 1063 1083 1138 1154 1216 1285 1293 1348 1401 2901 2950 3007 3022", "structure_Å": "C1 0.00 0.00 1.28; H2 0.33 -0.76 2.01; N3 -0.68 1.10 1.93; C4 -1.99 1.32 1.64; H5 -2.43 1.99 2.40; C6 0.08 2.18 2.52; H7 1.03 2.32 1.54; H8 0.64 1.93 3.43; C9 -0.53 3.46 2.40; H10 -0.16 4.27 3.05; N11 -1.07 3.83 1.20; Si(s) -1.22 -0.59 -0.07; Si(s) 1.42 0.43 0.00; Co(s) -2.99 0.92 0.13; Si(s) -2.33 3.19 0.05; Si(s) 0.16 4.19 -0.12"}}, "run_times": ["a search for a fragment's poses with the learned potential PET-MAD (101 atoms): 864 s on 16 vCPUs (AMD EPYC).", "a search for a step's saddles with the learned potential PET-MAD (101 atoms): 1,307 s on 16 vCPUs (AMD EPYC).", "rev-vdW-DF2 search for a saddle and its ends in our DFT code, with the learned potential PET-MAD choosing the steps, 2 runs (101 atoms): 569 to 1,247 s each on 16 vCPUs (AMD EPYC).", "rev-vdW-DF2 relaxation of a slab in our DFT code (90 atoms): 25 s on 16 vCPUs (AMD EPYC).", "rev-vdW-DF2 single point on a slab in our DFT code, with a search for lower electronic states, 3 runs (90 to 101 atoms): 59 to 470 s each on 16 vCPUs (AMD EPYC, Intel Xeon).", "r²SCAN+rVV10 single point on a slab in our DFT code, with a search for lower electronic states, 2 runs (90 to 101 atoms): 132 to 177 s each on 16 vCPUs (AMD EPYC).", "optB88-vdW single point on a slab in our DFT code, with a search for lower electronic states, 2 runs (90 to 101 atoms): 75 to 154 s each on 16 vCPUs (Intel Xeon).", "RPBE single point on a slab in our DFT code, with a search for lower electronic states, 2 runs (90 to 101 atoms): 38 to 130 s each on 16 vCPUs (AMD EPYC, Intel Xeon).", "searches for saddles and their ends with a learned potential, and not DFT (101 atoms): 8 s on one shared H100.", "rev-vdW-DF2 force constants of an adsorbate by finite differences in our DFT code, 2 runs (101 atoms): 700 to 1,007 s each on 16 vCPUs (Intel Xeon)."]}